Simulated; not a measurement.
{"material": "amorphous Ge₀.₆Si₀.₄O₂ on GaN", "family": "amorphous insulators on GaN and silicon carbide", "design": {"channel": "GaN", "host": "Ge", "guest": "Si", "share": 0.4, "nitrogen": 0}, "what": "one cell of amorphous Ge₀.₆Si₀.₄O₂", "formula": "Ge23O76Si15", "method": "Quenched from the melt with the learned potential PET-MAD, which also gave the vibrations, and relaxed with its cell in r²SCAN (our DFT code). The gap with vibrations is from one snapshot, so its difference from the gap at rest is noisy. A gap is at Γ. It passes over one filled level for every 20 anions, and up to as many empty ones that are spread over fewer than ten atoms. The optical permittivity is from r²SCAN in VASP.", "check_against_measurements": {"summary": "Barriers for holes were compared with 18 photoemission values from three groups, mostly of simple oxides on GaN. A change of insulator within one group's values was 0.63 eV off, against 1.03 eV for predicting no change, but among the metal oxides alone it was hardly better than predicting no change. Barriers for electrons failed the same check (1.6 eV off, no better than no change), and oxynitrides, the interface's own dipole and the other properties are unchecked.", "properties": {"barrier for holes": {"bar": "missed, with an error in a change of 0.63 eV, where 0.5 was allowed and predicting no change gives 1.03", "least_change_taken_as_resolved": "0.65 eV"}}, "failed": {"barrier for electrons": "an error in a change of 1.63 eV, against a bar of 0.50 and 1.60 for predicting no change"}}, "known_limit": "Against 12 measured cases on GaN and SiC, ten of this method's conduction edges were within about 0.8 eV, as often high as low. MgO's was about 3 eV too low, and that of an oxide of Al and Ti 1.5 eV too high. So a change in the barrier for electrons between insulators was no better than predicting none.", "caveats": ["By our own rule, a cell is partly crystallised if its cations' strongest Bragg peak is over half a perfect crystal's. Glassy ones have 0.15 to 0.4 of it, and some lie between.", "The hybrid's gaps of these glasses can miss those of real films by about 2 eV either way. Silica's is 9.9 eV against a measured 8.9 (Afanas'ev and Stesmans, 2000), and MgO's barriers on GaN are 2.3 eV for holes and 0.1 for electrons, against a measured 1.2 and 2.8 (Supardan and colleagues, 2019)."], "quench_ps": 13.8, "partly_crystallised": false, "density_g_cm3": 3.005, "optical_permittivity_zz": 2.337, "gap_ev": {"r2scan": 4.198, "hse06": 5.393, "dielectric_dependent_pbe0": 8.074, "dielectric_dependent_pbe0_with_vibrations": 7.778}, "cations": {"Ge": {"anions_around": 4.13, "median_bond_angstrom": 1.752}, "Si": {"anions_around": 4.0, "median_bond_angstrom": 1.619}}, "largest_force_left_ev_angstrom": 0.05, "structure_from_learned_potential": {"lattice_angstrom": [[12.215, 0.0, 0.0], [0.0, 12.215, 0.0], [0.0, 0.0, 12.215]], "sites_fractional": [["Si", 0.7728, 0.389, 0.4749], ["Ge", 0.526, 0.9218, 0.3474], ["Ge", 0.9218, 0.2706, 0.7334], ["Ge", 0.3111, 0.6922, 0.1524], ["Si", 0.6084, 0.7409, 0.9824], ["O", 0.3263, 0.4613, 0.4232], ["O", 0.7054, 0.3364, 0.5765], ["O", 0.4847, 0.768, 0.0083], ["Si", 0.75, 0.8871, 0.8505], ["O", 0.8724, 0.5315, 0.2514], ["O", 0.844, 0.491, 0.5204], ["O", 0.0152, 0.5406, 0.9035], ["Ge", 0.1165, 0.0315, 0.0751], ["O", 0.5937, 0.1659, 0.6923], ["O", 0.3879, 0.263, 0.3516], ["O", 0.5852, 0.8474, 0.2401], ["O", 0.3885, 0.5869, 0.0865], ["O", 0.4372, 0.973, 0.9738], ["O", 0.3685, 0.6874, 0.284], ["Ge", 0.9238, 0.6725, 0.2333], ["O", 0.993, 0.683, 0.3628], ["Si", 0.7261, 0.6489, 0.8114], ["Ge", 0.0695, 0.0649, 0.3248], ["Ge", 0.8481, 0.2041, 0.3119], ["O", 0.9913, 0.2792, 0.8578], ["O", 0.1946, 0.5975, 0.1542], ["O", 0.6152, 0.6307, 0.3115], ["O", 0.0174, 0.0713, 0.8258], ["O", 0.0541, 0.1522, 0.028], ["Ge", 0.3969, 0.3413, 0.9549], ["O", 0.1783, 0.1077, 0.6356], ["Si", 0.3899, 0.3806, 0.6928], ["Ge", 0.8527, 0.5223, 0.6592], ["O", 0.0315, 0.9244, 0.0251], ["O", 0.1161, 0.1456, 0.4361], ["O", 0.6705, 0.8541, 0.9522], ["O", 0.6205, 0.9431, 0.4512], ["Si", 0.5834, 0.5188, 0.3668], ["O", 0.0516, 0.8132, 0.5356], ["Si", 0.3862, 0.8514, 0.9912], ["O", 0.816, 0.18, 0.7656], ["Ge", 0.7195, 0.0963, 0.7045], ["O", 0.3163, 0.8272, 0.1056], ["Ge", 0.2496, 0.1735, 0.7374], ["Si", 0.0594, 0.1735, 0.897], ["O", 0.3215, 0.8124, 0.8811], ["O", 0.0233, 0.7724, 0.1824], ["O", 0.9706, 0.1499, 0.2673], ["O", 0.2732, 0.4075, 0.9896], ["Si", 0.9045, 0.5508, 0.9772], ["Ge", 0.5062, 0.1837, 0.3287], ["O", 0.8578, 0.9403, 0.9035], ["O", 0.4309, 0.3822, 0.8211], ["O", 0.3538, 0.0889, 0.7884], ["O", 0.162, 0.6838, 0.7828], ["O", 0.3983, 0.2024, 0.9847], ["Ge", 0.9515, 0.9058, 0.5755], ["O", 0.8344, 0.8923, 0.491], ["O", 0.8051, 0.7556, 0.253], ["O", 0.5691, 0.2514, 0.2166], ["O", 0.2364, 0.0195, 0.9986], ["O", 0.8722, 0.4029, 0.7312], ["O", 0.8105, 0.5883, 0.8937], ["O", 0.1308, 0.8933, 0.8249], ["O", 0.7258, 0.578, 0.6993], ["O", 0.9268, 0.6489, 0.0683], ["O", 0.758, 0.0939, 0.5669], ["O", 0.2837, 0.3021, 0.6845], ["Ge", 0.281, 0.4912, 0.1048], ["Si", 0.367, 0.3894, 0.3218], ["Ge", 0.75, 0.0031, 0.4578], ["O", 0.8507, 0.2968, 0.4211], ["O", 0.929, 0.8887, 0.7124], ["O", 0.7671, 0.0874, 0.3403], ["O", 0.5803, 0.193, 0.4499], ["O", 0.1869, 0.2012, 0.8635], ["O", 0.4151, 0.8565, 0.4093], ["Ge", 0.6689, 0.7317, 0.2246], ["Si", 0.5613, 0.3738, 0.1662], ["Ge", 0.989, 0.9285, 0.8397], ["Si", 0.3317, 0.754, 0.3929], ["O", 0.9718, 0.7629, 0.891], ["O", 0.1572, 0.0448, 0.212], ["O", 0.2943, 0.397, 0.2139], ["O", 0.3408, 0.6674, 0.4954], ["O", 0.8139, 0.2893, 0.2021], ["O", 0.6699, 0.4454, 0.1556], ["O", 0.4922, 0.3846, 0.0556], ["O", 0.6611, 0.6845, 0.0907], ["O", 0.1567, 0.7386, 0.9883], ["O", 0.4791, 0.3358, 0.606], ["Ge", 0.5898, 0.253, 0.5803], ["Ge", 0.0672, 0.8017, 0.3928], ["Ge", 0.3489, 0.0783, 0.9326], ["Si", 0.1933, 0.785, 0.8666], ["O", 0.0212, 0.9338, 0.3536], ["O", 0.3636, 0.5007, 0.6371], ["O", 0.6128, 0.6551, 0.8801], ["O", 0.9567, 0.6179, 0.6871], ["O", 0.9813, 0.0441, 0.5597], ["O", 0.0095, 0.2448, 0.6198], ["O", 0.4961, 0.4421, 0.2797], ["Ge", 0.0256, 0.6488, 0.8084], ["Ge", 0.8137, 0.4288, 0.1704], ["O", 0.6895, 0.9756, 0.7702], ["O", 0.7617, 0.7725, 0.7823], ["Ge", 0.0258, 0.7733, 0.0382], ["O", 0.8722, 0.44, 0.0407], ["Si", 0.071, 0.1386, 0.5636], ["Si", 0.3843, 0.5438, 0.5129], ["O", 0.6831, 0.4352, 0.3861], ["O", 0.2089, 0.7966, 0.3726], ["O", 0.5134, 0.5372, 0.4762], ["O", 0.4803, 0.049, 0.2945]]}, "structure_after_r2scan": {"lattice_angstrom": [[12.764, -0.571, -0.244], [-0.571, 11.812, 0.024], [-0.244, 0.024, 12.154]], "sites_fractional": [["Si", 0.767, 0.3888, 0.4741], ["Ge", 0.5303, 0.9028, 0.3323], ["Ge", 0.9305, 0.2824, 0.7393], ["Ge", 0.2923, 0.6785, 0.1472], ["Si", 0.5974, 0.7312, 0.9719], ["O", 0.3399, 0.4384, 0.399], ["O", 0.705, 0.3334, 0.5779], ["O", 0.4769, 0.7565, 0.9716], ["Si", 0.7507, 0.8857, 0.8564], ["O", 0.8847, 0.5319, 0.2605], ["O", 0.835, 0.5028, 0.5179], ["O", 0.9945, 0.553, 0.9003], ["Ge", 0.1233, 0.0528, 0.0892], ["O", 0.6008, 0.1529, 0.689], ["O", 0.4, 0.2395, 0.3334], ["O", 0.601, 0.8452, 0.2293], ["O", 0.3977, 0.5882, 0.1351], ["O", 0.4365, 0.9755, 0.983], ["O", 0.261, 0.6816, 0.2834], ["Ge", 0.9267, 0.6813, 0.2517], ["O", 0.9889, 0.6984, 0.3855], ["Si", 0.7175, 0.6377, 0.8134], ["Ge", 0.071, 0.0855, 0.3382], ["Ge", 0.8456, 0.1998, 0.3188], ["O", 0.0044, 0.3011, 0.8631], ["O", 0.2026, 0.5654, 0.0897], ["O", 0.6279, 0.6313, 0.3121], ["O", 0.009, 0.0887, 0.8364], ["O", 0.0726, 0.1751, 0.0351], ["Ge", 0.4273, 0.3439, 0.9378], ["O", 0.1501, 0.0985, 0.6499], ["Si", 0.4056, 0.3606, 0.6774], ["Ge", 0.8413, 0.5295, 0.6584], ["O", 0.0289, 0.9396, 0.0469], ["O", 0.1181, 0.174, 0.4501], ["O", 0.6686, 0.8492, 0.9523], ["O", 0.6148, 0.9225, 0.4481], ["Si", 0.5881, 0.5136, 0.3629], ["O", 0.0433, 0.8368, 0.5607], ["Si", 0.3904, 0.8436, 0.9862], ["O", 0.8222, 0.1863, 0.7658], ["Ge", 0.7234, 0.0957, 0.7043], ["O", 0.3373, 0.8136, 0.1046], ["Ge", 0.2382, 0.1618, 0.7468], ["Si", 0.0667, 0.1945, 0.9032], ["O", 0.3045, 0.8255, 0.8845], ["O", 0.0344, 0.7656, 0.1947], ["O", 0.9645, 0.1536, 0.286], ["O", 0.3181, 0.4184, 0.9586], ["Si", 0.8942, 0.5566, 0.9775], ["Ge", 0.5139, 0.1701, 0.3161], ["O", 0.8575, 0.9438, 0.913], ["O", 0.461, 0.3717, 0.8017], ["O", 0.3279, 0.0724, 0.8025], ["O", 0.1412, 0.7061, 0.7887], ["O", 0.4139, 0.2047, 0.9819], ["Ge", 0.9388, 0.9176, 0.5782], ["O", 0.8253, 0.8844, 0.4921], ["O", 0.8111, 0.7563, 0.2421], ["O", 0.574, 0.244, 0.2046], ["O", 0.2439, 0.0334, 0.0319], ["O", 0.882, 0.4133, 0.7272], ["O", 0.7934, 0.5766, 0.8996], ["O", 0.1222, 0.9207, 0.8411], ["O", 0.7182, 0.5656, 0.6999], ["O", 0.9167, 0.6628, 0.0644], ["O", 0.7544, 0.0877, 0.5665], ["O", 0.2977, 0.2797, 0.6795], ["Ge", 0.3054, 0.4759, 0.0874], ["Si", 0.3795, 0.3672, 0.2999], ["Ge", 0.7424, 0.9909, 0.4591], ["O", 0.8411, 0.3005, 0.4239], ["O", 0.9162, 0.9122, 0.7157], ["O", 0.7611, 0.0761, 0.34], ["O", 0.585, 0.1799, 0.4413], ["O", 0.1885, 0.2162, 0.8648], ["O", 0.4157, 0.8249, 0.3713], ["Ge", 0.6766, 0.7298, 0.215], ["Si", 0.5755, 0.3728, 0.1595], ["Ge", 0.9812, 0.9394, 0.8466], ["Si", 0.3094, 0.7438, 0.3943], ["O", 0.968, 0.7793, 0.8928], ["O", 0.1553, 0.0835, 0.2278], ["O", 0.31, 0.3675, 0.1875], ["O", 0.3428, 0.646, 0.481], ["O", 0.8164, 0.2819, 0.2036], ["O", 0.686, 0.4473, 0.163], ["O", 0.5184, 0.3959, 0.0432], ["O", 0.6404, 0.6753, 0.0855], ["O", 0.1457, 0.7615, 0.0014], ["O", 0.4816, 0.3109, 0.5896], ["Ge", 0.5913, 0.2395, 0.5742], ["Ge", 0.0767, 0.8154, 0.4244], ["Ge", 0.3474, 0.0742, 0.9468], ["Si", 0.1781, 0.808, 0.8775], ["O", 0.0403, 0.9412, 0.3616], ["O", 0.3795, 0.4803, 0.619], ["O", 0.6061, 0.6403, 0.8724], ["O", 0.9358, 0.6439, 0.6858], ["O", 0.9659, 0.0606, 0.5406], ["O", 0.015, 0.2596, 0.6301], ["O", 0.5063, 0.4324, 0.2676], ["Ge", 0.0093, 0.6661, 0.8077], ["Ge", 0.8213, 0.4264, 0.1748], ["O", 0.6934, 0.9712, 0.7734], ["O", 0.7599, 0.7676, 0.7896], ["Ge", 0.0209, 0.784, 0.0497], ["O", 0.8728, 0.4398, 0.0451], ["Si", 0.0632, 0.1535, 0.57], ["Si", 0.3927, 0.5268, 0.4946], ["O", 0.6764, 0.4277, 0.3869], ["O", 0.2138, 0.8099, 0.4384], ["O", 0.517, 0.5344, 0.4649], ["O", 0.488, 0.0299, 0.2788]]}, "run_times": ["r²SCAN and HSE06 on the channel's crystal in our DFT code (4 atoms): 11 s on 16 vCPUs (Intel Xeon).", "melt, quench and vibrations of the glass with PET-MAD, 6 runs (114 atoms): 2,387 to 2,602 s each on 4 vCPUs (AMD EPYC).", "r²SCAN relaxation of the glass in our DFT code, 6 runs (114 atoms): 89 to 183 s each on 16 vCPUs (AMD EPYC).", "levels of the glass in our DFT code, once with HSE06 and twice with dielectric-dependent PBE0, 6 runs (114 atoms): 333 to 648 s each on 16 vCPUs (AMD EPYC, Intel Xeon).", "melt and quench of the insulator on the channel with PET-MAD, 10 runs (297 atoms): 989 to 3,298 s each on 16 vCPUs (AMD EPYC, Intel Xeon).", "r²SCAN relaxation of the stack in our DFT code, 10 runs (387 atoms): 531 to 1,775 s each on 16 vCPUs (AMD EPYC, Intel Xeon)."]}